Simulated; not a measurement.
{"formula": "Sr5RhAu2", "space_group": "C2/c", "property": "relaxed structure and formation energy", "method": {"name": "r²SCAN", "program": "dft", "known_error": "On alloys and other crystals with few anions or none in our tests, it missed measured formation enthalpies by 0.05 eV per atom and volumes by 1.5% on average. Its competing phases and elements may have used any of our builds. Put on one zero, their energies agreed within 0.13 meV per atom in nine of ten, but about one magnetic run in fifty ended in another state."}, "notes": ["A learned potential took the relaxation's first steps, and DFT finished it. No distortion of lower symmetry was looked for, except any that an order of spins or orbitals brings, so the crystal may be unstable against one.", "The values with spin–orbit coupling rest on a further run, with no atom moved. All the others leave it out.", "The hull is built from a list of measured and predicted phases of these elements, in the same method. Most of those were relaxed by a learned potential and then loosely by DFT, which in a few left the potential's cell as it was.", "In our tests the cohesive energies of 22 transition metals missed by 0.4 eV per atom on average, and a compound carries its elements' errors in proportion.", "The states at the Fermi level are averaged over about 0.1 eV.", "A label such as Sr1 counts that element's sites, in the structure's order.", "The formation energy is relative to fcc Sr (ferromagnetic in r²SCAN, unlike the real metal; the moments lower that metal by about 8 meV per Sr atom), fcc Rh and fcc Au.", "Our list of phases has no other structure of this formula, so none was compared."], "values": {"formation_energy_eV_per_atom": -0.48, "energy_above_hull_meV_per_atom": 30, "cohesive_energy_eV_per_atom": 3.14, "band_gap_eV": 0.0, "states_at_fermi_level_per_eV_per_atom": 0.57, "unenhanced_sommerfeld_coefficient_mJ_per_K2_per_mol_of_atoms": 1.34, "density_g_per_cm3": 5.7, "volume_Å3_per_atom": 34.03, "magnetic_order": "none", "formation_energy_with_spin_orbit_eV_per_atom": -0.477, "band_gap_with_spin_orbit_eV": 0.0, "states_at_fermi_level_with_spin_orbit_per_eV_per_atom": 0.53, "dimensions_of_bonding": 3, "is_polar": false, "nearest_neighbours_Å": {"Sr–Rh": 2.92, "Sr–Au": 3.18}, "neighbours": {"Sr1": "4 Au (2 at 3.19 and 2 at 3.22 Å) and 6 Sr (2 at 3.84, 2 at 4.05 and 2 at 4.12 Å)", "Sr2": "1 Rh at 2.95 Å, 3 Au (1 at 3.18, 1 at 3.21 and 1 at 3.73 Å) and 8 Sr at 4.03 to 4.35 Å", "Sr3": "2 Rh at 2.92 and 2.98 Å (141° apart), 3 Au (1 at 3.33, 1 at 3.46 and 1 at 3.68 Å) and 1 Sr at 3.84 Å", "Rh": "6 Sr (2 at 2.92, 2 at 2.95 and 2 at 2.98 Å) [octahedron, angles 86 to 94°]", "Au": "8 Sr at 3.18 to 3.73 Å"}, "lowest_mixture_of_other_formulas": [{"formula": "Sr3Au2", "space_group": "R-3", "share_of_atoms": 0.625, "formation_energy_eV_per_atom": -0.693, "structure_is_from": "the Materials Project"}, {"formula": "Sr5Rh2", "space_group": "C2/c", "share_of_atoms": 0.328, "formation_energy_eV_per_atom": -0.195, "structure_is_from": "Alexandria"}, {"formula": "SrRh2", "space_group": "Fd-3m", "share_of_atoms": 0.047, "formation_energy_eV_per_atom": -0.278, "structure_is_from": "the Materials Project"}], "energy_above_that_mixture_meV_per_atom": 30}, "structure": {"cell": {"a": 17.812, "b": 7.472, "c": 8.237, "beta": 96.53}, "sites": [["Sr", "4e", 0, 0.0724, 0.25], ["Sr", "8f", 0.0958, 0.3917, 0.921], ["Sr", "8f", 0.2167, 0.0764, 0.3102], ["Rh", "4c", 0.25, 0.25, 0], ["Au", "8f", 0.0988, 0.2116, 0.572]], "relaxed_in": "r²SCAN", "before_relaxation": {"source": "a calculated one from the Alexandria database", "space_group": "C2/c", "cell": {"a": 17.903, "b": 7.494, "c": 8.304, "beta": 96.65}, "sites": [["Sr", "4e", 0, 0.0749, 0.25], ["Sr", "8f", 0.0952, 0.3911, 0.9217], ["Sr", "8f", 0.2171, 0.0785, 0.3102], ["Rh", "4c", 0.25, 0.25, 0], ["Au", "8f", 0.0993, 0.211, 0.573]]}}, "notes_on_the_results": {"notes": ["No lower state came from starting with parallel spins."]}, "run_times": {"relaxation_and_ground_state": ["The learned potential PET-MAD, first guess at the structure, which DFT may not use (16 atoms): 10 s on 4 vCPUs (AMD EPYC).", "r²SCAN single point (16 atoms, 18 k-points, spin-polarised): 35 s on 4 vCPUs (AMD EPYC).", "r²SCAN single point, 4 runs (16 atoms): from 9 s (75 k-points, light settings) to 22 s (162 k-points) on 16 vCPUs (AMD EPYC), summing to 69 s.", "r²SCAN relaxation (16 atoms, 90 k-points, 4 steps): 54 s on 16 vCPUs (Intel Xeon).", "r²SCAN single point with band energies (16 atoms, 100 k-points, bands at 112 k-points): 31 s on 16 vCPUs (AMD EPYC).", "r²SCAN single point with density of states (16 atoms, 36 k-points, 288-point k-mesh for the density of states): 14 s on 16 vCPUs (AMD EPYC).", "r²SCAN+SOC single point with density of states (16 atoms, 36 k-points, 288-point k-mesh for the density of states): 71 s on 16 vCPUs (AMD EPYC).", "Together these used 67 vCPU-minutes."]}}